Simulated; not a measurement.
{"formula": "SrAu2F8", "space_group": "I422", "property": "Bader charges", "method": {"name": "r²SCAN, with Bader's analysis of the density", "program": "our DFT code", "known_error": "In our tests on over 100 crystals, our DFT code's and VASP's mean charges of an element differed by 0.01 e in the median, and by about 0.3 e at most, in perchlorates, where our DFT code's match a calculation with all the electrons."}, "notes": ["A Bader charge is not an oxidation state: in a salt it's usually smaller, and in an alloy it also counts how the atoms share the space.", "Our own script averages the atoms' charges, and gives any maximum of the density on a bond between two like atoms of a non-metal or metalloid to those atoms.", "The values leave out spin–orbit coupling.", "The remaining notes are on the crystal's structure and ground state.", "In our tests on compounds of Rh, Ir, Pd, Pt or Au with oxygen or a halogen, the gap in r²SCAN was typically 30 to 50% narrower than HSE06's, which may itself be too wide."], "caution": "The crystal's structure or ground state is in some doubt; see the notes after the results.", "structure": {"cell": {"a": 5.729, "c": 11.086}, "sites": [["Sr", "2a", 0, 0, 0], ["Au", "4d", 0, 0.5, 0.25], ["F", "16k", 0.164, 0.3244, 0.8726]], "relaxed_in": "r²SCAN", "starting_structure": "a calculated one, made by putting other elements into a structure from the Materials Project or the Crystallography Open Database and relaxing it with the learned potential PET-OMat"}, "values": {"mean_charges_e": {"Sr": 1.76, "Au": 1.56, "F": -0.61}, "mean_basin_volumes_Å3": {"Sr": 16.6, "Au": 17.2, "F": 15.3}}, "ground_state": {"method": "r²SCAN", "program": "our DFT code", "energy_above_hull_meV_per_atom": 7, "magnetic_order": "none"}, "notes_on_the_results": {"notes": ["The basins leave out 5% of the cell, where the density is under 0.001 electrons per bohr³.", "The remaining notes are on the crystal's structure and ground state.", "The crystal lies 7 meV per atom above another structure of this formula, one built by analogy with a form of BaAu₂F₈, in space group I-4."]}, "run_times": {"this_property": ["Our DFT code, r²SCAN single point with Bader charges (11 atoms, 200 k-points): 19 s on 4 vCPUs (AMD EPYC)."]}}